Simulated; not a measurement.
{"formula": "LaMn4Ga8", "space_group": "I4/mmm", "property": "electric field gradients and quadrupole couplings", "method": {"name": "r²SCAN", "program": "dft", "known_error": "In our tests on 74 crystals, none a known magnet or with a U, 83 quadrupole couplings lay typically 10% from the measured ones, but small ones can be far off, and in four salts with nearly degenerate d orbitals Fe's Mössbauer splittings were mostly 1.6 to 3 times too large."}, "notes": ["The gradients are for atoms at rest. Vzz is the tensor's principal value of largest size. A coupling is the size of eQVzz/h, for the isotope's tabulated quadrupole moment Q (Stone, IAEA, INDC(NDS)-0833, 2021). A site's number counts its element's sites in the structure's order.", "The remaining notes are on the crystal's structure and ground state.", "A non-collinear magnetic order, of which none was calculated, may be lower.", "r²SCAN can give a metal moments that are too large, or that the real one lacks, and can choose the wrong order."], "caution": "Some of these results are doubtful; see the notes after them.", "structure": {"cell": {"a": 9.013, "c": 5.306}, "sites": [["La", "2a", 0, 0, 0], ["Mn", "8f", 0.25, 0.25, 0.25], ["Ga", "8i", 0.3448, 0, 0], ["Ga", "8j", 0.264, 0.5, 0]], "relaxed_in": "r²SCAN", "starting_structure": "a calculated one from the Alexandria database"}, "values": {"sites": {"La": {"Vzz_1e21_V_per_m2": 8.24, "asymmetry": 0.05, "isotope": "139La", "quadrupole_coupling_size_MHz": 41.1, "highest_NQR_line_MHz": 8.8}, "Mn": {"Vzz_1e21_V_per_m2": -4.31, "asymmetry": 0.31, "isotope": "55Mn", "quadrupole_coupling_size_MHz": 34.4, "highest_NQR_line_MHz": 10.1}, "Ga1": {"Vzz_1e21_V_per_m2": 6.57, "asymmetry": 0.52, "isotope": "69Ga", "quadrupole_coupling_size_MHz": 27.2, "highest_NQR_line_MHz": 14.2}, "Ga2": {"Vzz_1e21_V_per_m2": 8.21, "asymmetry": 0.32, "Vzz_axis": "at right angles to c", "isotope": "69Ga", "quadrupole_coupling_size_MHz": 34.0, "highest_NQR_line_MHz": 17.3}}}, "ground_state": {"method": "r²SCAN", "program": "dft", "energy_above_hull_meV_per_atom": 63, "magnetic_order": "antiferromagnetic"}, "notes_on_the_results": {"notes": ["By Löwdin's projections, Ga1's p orbital along the axis of Vzz holds 0.62 electrons, and the two across it 0.79 each on average; Ga2's p orbital along the axis of Vzz holds 0.65 electrons, and the two across it 0.85 each on average. These counts move charge from anions to cations, so they compare only between sites with like neighbours, and to about 0.03 electron. In our tests an imbalance of under 0.2 electron followed the gradient poorly.", "At La and Mn, a coarser mesh of k-points may change the gradient by up to a quarter, or by 0.04 × 10²¹ V/m² where it is small.", "The gradients are those of the magnetic state, whose order, uneven filling of the orbitals or slight distortion can give a site a gradient or an asymmetry that the structure's symmetry forbids. Where it makes a site's atoms differ, the largest is given. Vzz runs from −6.02 to +6.57 at Ga1, from −7.60 to +8.21 at Ga2 and from −4.31 to −3.69 at Mn. An NQR line leaves out the hyperfine field of that order, which would split it.", "The remaining notes are on the crystal's structure and ground state.", "In its magnetic order, a distortion strains the crystal by up to 0.4% and shifts atoms by up to 0.04 Å, which is averaged out in the structure that is given."]}, "run_times": {"this_property": ["r²SCAN single point with electric field gradients, 2 runs (26 atoms, spin-polarised): 98 s (128 k-points) and 3.7 min (240 k-points) on 16 vCPUs (AMD EPYC).", "r²SCAN single point (26 atoms, 192 k-points, spin-polarised): 5.6 min on 16 vCPUs (Intel Xeon).", "Together these used 2.9 vCPU-hours."]}}